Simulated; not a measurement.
{"formula": "MgSnGeBr6", "space_group": "P4_2nm", "property": "Mössbauer parameters", "of": {"nucleus": "119Sn"}, "method": {"name": "r²SCAN+rVV10", "program": "dft", "known_error": "In our tests its isomer shifts missed 27 measured ones by 0.12 mm/s on average, and its splittings were typically a quarter off, and too large for tin(II)."}, "notes": ["The parameters are for atoms at rest. Velocities are for the γ ray of 23.87 keV. The splitting has the sign of eQVzz, for the excited level's tabulated quadrupole moment Q of −132 mb (Stone, IAEA, INDC(NDS)-0833, 2021).", "The isomer shift is against CaSnO₃ or SnO₂, from the density at the nucleus by a straight line that is fitted to the measured shifts of 27 sites. How well it ranks similar crystals hasn't been tested.", "Spin–orbit coupling is left out, which can move the gradients at and beside Sn. In our tests it moved some heavy elements' by next to nothing, and Bi's in Bi₂Se₃ by over half.", "Where the asymmetry is near 1, the signs and Vzz's axis say little.", "The remaining notes are on the crystal's structure and ground state.", "The gap of a halide in r²SCAN+rVV10 is typically 25 to 35% too narrow, by our tests."], "values": {"sites": {"Sn": {"isomer_shift_mm_per_s": 4.24, "quadrupole_splitting_mm_per_s": 0.24, "Vzz_1e21_V_per_m2": 2.55, "asymmetry": 0.97}}}, "structure": {"cell": {"a": 6.663, "c": 12.413}, "sites": [["Mg", "2a", 0, 0, 0], ["Sn", "2a", 0, 0, 0.3336], ["Ge", "2a", 0, 0, 0.6673], ["Br", "4c", 0.1863, 0.1863, 0.8365], ["Br", "4c", 0.2011, 0.2011, 0.1535], ["Br", "4c", 0.2159, 0.2159, 0.5063]], "relaxed_in": "r²SCAN+rVV10", "starting_structure": "a calculated one from the Alexandria database"}, "ground_state": {"method": "r²SCAN+rVV10", "program": "dft", "energy_above_hull_meV_per_atom": 72, "magnetic_order": "none"}, "notes_on_the_results": {"notes": ["At Sn the asymmetry is so near 1 that the quadrupole splitting and Vzz have no sign.", "By Löwdin's projections, Sn's valence shell holds 1.96 s and 1.43 p electrons, of which the p orbital along the axis of Vzz holds 0.49 electrons, and the two across it 0.47 each on average. These counts move charge from anions to cations, so they compare only between sites with like neighbours, and to about 0.03 electron. In our tests an imbalance of under 0.2 electron followed the gradient poorly. In a few test crystals an s electron was worth about +3.6 mm/s of shift, and a p electron −0.4."]}, "run_times": {"this_property": ["r²SCAN+rVV10 single point with electric field gradients (18 atoms, 64 k-points): 49 s on 4 vCPUs (Intel Xeon).", "r²SCAN+rVV10 single point (18 atoms, 64 k-points): 73 s on 4 vCPUs (Intel Xeon).", "Together these used 8.1 vCPU-minutes."]}}